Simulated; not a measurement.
{"formula": "Li3Ta7O19", "space_group": "P6_3/m", "property": "dielectric response", "method": {"name": "r²SCAN perturbation theory, at 0 K", "program": "dft"}, "notes": ["The indices and the reflectance, at normal incidence, hold well below the gap and above the vibrations, and the polarisability is by Clausius and Mossotti's relation. A single permittivity is a mean over directions, and the single index and the reflectance follow from the mean electronic permittivity. The principal indices are listed lowest first, and the birefringence is their spread.", "Tensors have x along a and y in the plane of a and b, and a Born tensor is that of the atom at its site's listed position, with a row for each direction of the field. An element's sites are numbered in the structure's order.", "The listed frequencies are harmonic, at Γ and transverse, with each degenerate set given once, and a negative one is imaginary. Stability away from Γ wasn't calculated.", "The values leave out spin–orbit coupling.", "The remaining notes are on the crystal's structure and ground state.", "In a wide-gap oxide of Ti, V, Nb, Ta, Mo or W, the gap in r²SCAN is typically 0 to 15% below the measured edge of absorption, by our tests."], "caution": "Some of these results are doubtful; see the notes after them.", "structure": {"cell": {"a": 6.243, "c": 19.921}, "sites": [["Li", "6g", 0.5, 0, 0], ["Ta", "2b", 0, 0, 0], ["Ta", "12i", 0.0289, 0.3341, 0.155], ["O", "4e", 0, 0, 0.1639], ["O", "4f", "1/3", "2/3", 0.1407], ["O", "6h", 0.0708, 0.3627, 0.25], ["O", "12i", 0.0558, 0.2903, 0.0547], ["O", "12i", 0.088, 0.4217, 0.6496]], "relaxed_in": "r²SCAN", "starting_structure": "a calculated one from the Materials Project"}, "values": {"static_permittivity": null, "electronic_permittivity": 4.96, "ionic_permittivity": null, "refractive_index": 2.23, "principal_refractive_indices": [2.214, 2.214, 2.254], "birefringence": 0.04, "reflectance_below_the_gap": 0.145, "electronic_polarisability_Å3_per_formula_unit": 45.7, "static_permittivity_tensor": null, "electronic_permittivity_tensor": [[4.9, 0, 0], [0, 4.9, 0], [0, 0, 5.08]], "born_charges_e": [{"site": "Li", "mean": 1.19, "tensor": [[1.43, -0.03, -0.04], [-0.08, 0.83, -0.01], [0.01, -0.11, 1.33]]}, {"site": "Ta1", "mean": 7.34, "tensor": [[6.16, -0.4, 0], [0.4, 6.16, 0], [0, 0, 9.7]]}, {"site": "Ta2", "mean": 7.24, "tensor": [[6.67, -0.06, -0.35], [-0.11, 7.71, 0.63], [0.15, 0.43, 7.33]]}, {"site": "O1", "mean": -2.78, "tensor": [[-3.52, 0.31, 0], [-0.31, -3.52, 0], [0, 0, -1.3]]}, {"site": "O2", "mean": -2.9, "tensor": [[-3.7, -0.17, 0], [0.17, -3.7, 0], [0, 0, -1.3]]}, {"site": "O3", "mean": -2.81, "tensor": [[-1.08, 0.03, 0], [-0.04, -1.28, 0], [0, 0, -6.07]]}, {"site": "O4", "mean": -2.91, "tensor": [[-1.54, 0.52, 0.67], [0.44, -2.61, -1.15], [0.79, -1.57, -4.58]]}, {"site": "O5", "mean": -2.85, "tensor": [[-4.31, 1.29, -0.06], [1.44, -3.11, -0.03], [0.07, -0.11, -1.14]]}], "infrared_active_frequencies_cm-1": [-209, -174, 99, 116, 120, 150, 156, 174, 204, 205, 244, 250, 263, 273, 289, 303, 318, 351, 363, 413, 430, 478, 486, 525, 574, 605, 637, 639, 685, 876, 952], "permittivity_that_each_adds": null, "other_optical_frequencies_cm-1": [-209, -155, 42, 46, 58, 67, 87, 114, 123, 127, 127, 132, 137, 155, 157, 163, 164, 166, 169, 173, 178, 184, 188, 194, 198, 213, 225, 229, 230, 238, 249, 253, 275, 275, 284, 284, 299, 307, 308, 325, 325, 327, 328, 336, 340, 354, 398, 403, 404, 407, 425, 427, 461, 464, 467, 474, 474, 475, 479, 482, 484, 538, 545, 548, 549, 589, 607, 610, 612, 613, 635, 658, 658, 686, 705, 706, 806, 833, 834, 875, 918, 920, 999], "highest_polar_longitudinal_frequency_cm-1": 999}, "ground_state": {"method": "r²SCAN", "program": "dft", "energy_above_hull_meV_per_atom": 66, "magnetic_order": "none"}, "notes_on_the_results": {"notes": ["The static permittivity is too unsure to count as a result. A vibration at Γ is imaginary, at 209i cm⁻¹, so in r²SCAN the crystal would distort, unless zero-point motion or heat holds it. The ions' response holds only at a minimum. From the electrons and the real vibrations alone, the static permittivity would be 31.6 in the plane of a and b and 67.8 along c, with a mean of 43.7. That leaves out a polar vibration that came out imaginary or at zero, so a real crystal's value may be far higher for a field along that vibration's dipole.", "The lowest optical vibration's kinetic energy is 89% Li, and the highest one's 96% O.", "The structure's symmetry forbids piezoelectricity."], "on_the_method": {"known_error": "In our tests against measurements, in r²SCAN, electronic permittivities under 5, in transition metals' compounds, were typically 10% off (4 crystals)."}}, "run_times": {"this_property": ["r²SCAN DFPT Γ-point phonons, permittivity and Born charges with their ground state (58 atoms, 32 k-points, further k-points of its own for the field's response): 4.6 min on 16 vCPUs (AMD EPYC)."]}}